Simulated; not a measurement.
{"formula": "Hf3TaFe4", "space_group": "P4/mmm", "property": "magnetic moments under pressure", "method": {"name": "r²SCAN, from cells of slightly less and more volume with the shape and atoms relaxed, at 0 K", "program": "dft", "known_error": "In our tests of r²SCAN on three strongly magnetic metals, the net moment's fall with pressure was within 12% of the measured one in two of them, but three times too small in YFe₂, and in 29 crystals whose d ln m/d ln V was 1 or more, another meta-GGA found no magnetic order in half, and typically differed by a factor of two in the rest."}, "notes": ["The values leave out spin–orbit coupling.", "The remaining notes are on the crystal's structure and ground state.", "r²SCAN puts the magnetic metals Cr, Fe and Co too low in energy beside many of their compounds, so one that has been made can seem unstable, most of all where that element is among its competing phases.", "r²SCAN can give a metal moments that are too large, or that the real one lacks, and can choose the wrong order."], "caution": "The crystal's structure or ground state is in some doubt; see the notes after the results.", "structure": {"cell": {"a": 3.104, "c": 12.589}, "sites": [["Hf", "1a", 0, 0, 0], ["Hf", "2g", 0, 0, 0.2508], ["Ta", "1b", 0, 0, 0.5], ["Fe", "2h", 0.5, 0.5, 0.127], ["Fe", "2h", 0.5, 0.5, 0.3834]], "relaxed_in": "r²SCAN", "starting_structure": "a calculated one from the Alexandria database"}, "values": {"log_moment_slope_with_log_volume": 2.56, "hydrostatic_bulk_modulus_GPa": 171}, "ground_state": {"method": "r²SCAN", "program": "dft", "energy_above_hull_meV_per_atom": 81, "magnetic_order": "antiferromagnetic"}, "notes_on_the_results": {"notes": ["With 2% less and more volume (steps of 0.02 in ln V), and the shape and atoms relaxed, in the same magnetic order, the pressure changes by +3.58 and −3.25 GPa, which is a bulk modulus of 171 GPa. Each 1% of volume changes a by 0.33% and c by 0.35%.", "The integral of the spin density's size, which is 0.75 μB per atom, changes by −4.99% when squeezed and by +5.26% when stretched, so d ln m/d ln V is 2.56.", "The remaining notes are on the crystal's structure and ground state.", "In its magnetic order, a distortion strains the crystal by up to 0.9%, which is averaged out in the structure that is given."]}, "run_times": {"this_property": ["r²SCAN relaxation in a fixed cell, 6 runs (16 atoms, 360 k-points, spin-polarised): from 87 s to 4.2 min (both of those: 4 steps) on 16 vCPUs, summing to 16 min."]}}